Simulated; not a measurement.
{"formula": "C12H11Cl3N3Ru", "space_group": "P-1", "property": "refractive index and optical absorption", "method": {"name": "r²SCAN+rVV10 by independent particles, moved to HSE06's gap, without excitons, local fields, phonons or spin–orbit coupling", "program": "dft", "known_error": "We have no test on magnets, and in our tests on 54 other crystals with direct gaps over 1.2 eV, it missed the refractive index measured below the gap by 3% on average."}, "notes": ["The onsets share the error of HSE06's gap. In our one test on a magnet of a 4d or 5d metal HSE06's gap was about 2 eV wider than the measured one, and in 44 magnetic insulators of 3d metals it missed by 0.7 eV on average.", "Coordinates of k are in the reciprocal axes of the conventional cell.", "The remaining notes are on the crystal's structure and ground state.", "Without a U, the gap in r²SCAN+rVV10 of a compound with moments on an open d shell can be several times too narrow.", "r²SCAN+rVV10 can choose the wrong magnetic order, or give one to a crystal that really has none."], "caution": "Some of these results are doubtful; see the notes after them.", "structure": {"cell": {"a": 6.843, "b": 7.954, "c": 12.602, "alpha": 87.04, "beta": 88.87, "gamma": 88.97}, "sites": [["Ru", "2i", 0.1809, 0.362, 0.27], ["C", "2i", -0.0051, 0.8607, 0.1874], ["C", "2i", 0.0919, 0.7062, 0.1992], ["C", "2i", 0.1227, 0.8238, 0.575], ["C", "2i", 0.1467, 0.3925, 0.6793], ["C", "2i", 0.1771, 0.1124, 0.7558], ["C", "2i", 0.2487, 0.2407, 0.6876], ["C", "2i", 0.2692, 0.8902, 0.5016], ["C", "2i", 0.2799, 0.6683, 0.1493], ["C", "2i", 0.3506, 0.4131, 0.9196], ["C", "2i", 0.3799, 0.7815, 0.0812], ["C", "2i", 0.4341, 0.2606, 0.9548], ["C", "2i", 0.4587, 0.5225, 0.854], ["N", "2i", 0.0082, 0.7674, 0.6342], ["N", "2i", 0.0191, 0.5813, 0.2653], ["N", "2i", 0.3583, 0.5149, 0.1779], ["H", "2i", 0.0542, 0.9615, 0.1364], ["H", "2i", 0.1978, 0.4955, 0.6275], ["H", "2i", 0.2046, 0.45, 0.9445], ["H", "2i", 0.2542, -0.0074, 0.7652], ["H", "2i", 0.2417, 0.8503, 0.4217], ["H", "2i", 0.2669, 0.0276, 0.4993], ["H", "2i", 0.3116, 0.9007, 0.0576], ["H", "2i", 0.3837, 0.2273, 0.6424], ["H", "2i", 0.3541, 0.1777, 1.0102], ["H", "2i", 0.4121, 0.8414, 0.5272], ["H", "2i", 0.4015, 0.6448, 0.827], ["Cl", "2i", 0.0083, 0.2863, 0.1192], ["Cl", "2i", 0.334, 0.451, 0.4195], ["Cl", "2i", 0.3843, 0.1173, 0.2623]], "relaxed_in": "r²SCAN+rVV10", "starting_structure": "a measured one from the Crystallography Open Database"}, "values": {"refractive_index_at_long_wavelengths": 1.9, "electronic_permittivity": 3.61, "refractive_index_at_589_nm": 1.98, "refractive_index_at_589_nm_by_polarisation": {"at 35° from c": 1.82, "at 30° from b": 2.01, "at 27° from a": 2.09}, "birefringence_at_long_wavelengths": 0.295, "birefringence_at_589_nm": 0.265, "abbe_number": null, "onset_of_direct_absorption_at_1_per_μm_eV": 2.05, "onset_above_band_gap_eV": 0.03, "onset_of_direct_absorption_at_10_per_μm_eV": 3.42, "direct_absorption_at_589_nm_per_μm": 1.8, "efficiency_of_an_ideal_solar_cell_0.5_μm_thick_by_direct_absorption_percent": 6.9}, "ground_state": {"method": "r²SCAN+rVV10", "program": "dft", "energy_above_hull_meV_per_atom": 242, "magnetic_order": "ferromagnetic", "kind_of_order_is_decided_in_this_method": false}, "notes_on_the_results": {"notes": ["Every transition is moved up by 1.30 eV, which makes the least direct gap 2.03 eV, as in HSE06. That is also its band gap, to within 0.02 eV.", "The transition across r²SCAN+rVV10's least direct gap, at a point near k = (0.12, 0.05, 0.23), is forbidden or nearly so: its Kane energy 2|p|²/m is under 0.01 eV. The first transition at that point whose mean Kane energy is 1 eV or more lies 2.92 eV higher.", "Some polarisation reaches 1 per μm at 2.03 eV, but from 2.22 to 3.19 eV none does, and only at 3.40 eV do they all. The first polarisation lies at 42° from a and the last at 25° from c, 75° apart. In between, the strongest absorption falls back to 0.00 per μm, at 2.62 eV.", "Up to 9 eV, the mean ε₂, smoothed by 0.1 eV, has 5 peaks, of which the lowest in energy and the most prominent are 1.4 at 3.6 eV, 4.2 at 4.8 eV, 4.3 at 6.3 eV and 3.5 at 7.1 eV.", "Light of 589 nm lies above the direct gap, so the index there is the real part of a complex one, which we haven't tested and which can change fast with the wavelength. The mean index rises by 0.0346 from 656 to 486 nm, for an Abbe number of 28.1, which doesn't count, since the crystal absorbs at or near those wavelengths.", "Sunlight (AM1.5G) offers 14.1 mA/cm² above the band gap of 2.02 eV, of which a film 500 nm thick on a mirror, with no reflection at its front, absorbs 4.4. With only the radiative loss of a perfect absorber with that gap, a film's efficiency would be 6.9%. That is as uncertain as the absorption near the edge.", "The shift exceeds the gap that it corrects, so the strength of the absorption near the edge is uncertain. Where that absorption is strong, the index is uncertain too, even at long wavelengths. In a magnet one shift for all transitions is crude, and those within an ion's own shell, which colour many such crystals, are missing.", "A weaker band lies below the main absorption, and the onset at 1 per μm may be either's.", "The remaining notes are on the crystal's structure and ground state.", "Its volume ends 5% smaller than in the measured structure from which it began. The calculation leaves out thermal and zero-point expansion.", "The magnetic order is undecided, since the lowest states are too close to rank with confidence.", "The ground state leaves out spin–orbit coupling, which is strong on Ru, and can change or remove the moments, and with them the order and any gap."]}, "run_times": {"this_property": ["HSE06 single point with band energies (60 atoms, 12 k-points, bands at 8 k-points, spin-polarised): 83 s on 32 vCPUs (Intel Xeon).", "r²SCAN+rVV10 single point with independent-particle optics (60 atoms, 60 k-points, 30-point k-mesh for the optics, 279 bands, k·p interpolation between the k-points, spin-polarised): 3.8 min on 16 vCPUs (Intel Xeon).", "r²SCAN+rVV10 single point with independent-particle optics (60 atoms, 60 k-points, 1 k-point for the optics, 84 empty bands, spin-polarised): 2.7 min on 16 vCPUs (Intel Xeon).", "Together these used 2.5 vCPU-hours."]}}